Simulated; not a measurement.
{"formula": "Cd2TeS", "space_group": "I-42d", "property": "Seebeck coefficient against doping and temperature", "of": {"carriers": "holes"}, "method": {"name": "Boltzmann equation at a constant relaxation time, on r²SCAN's bands with spin–orbit coupling and without rVV10", "program": "The DFT code and BoltzTraP2 26.3.1"}, "notes": ["BoltzTraP2 interpolated the bands from 91 k-points that symmetry leaves distinct, and misses further points near the edges by about 1 meV.", "Each mass is that of one parabolic band with as many holes and the same conductivity or Seebeck coefficient.", "The values without an axis are for grains of all orientations side by side.", "While one sign of carrier conducts, the coefficient depends on how the relaxation time changes with energy, and not on its length. The second set of values has scattering in proportion to the density of states, which in doped crystals missed measurements by more, nearly always falling short, and sometimes had the wrong sign.", "Doping only moves the Fermi level in the static crystal's bands, which is crude at 10²¹ per cm³. Phonon drag and polarons are left out, and whether the crystal can be so doped or so heated isn't calculated.", "The remaining notes are on the crystal's structure and ground state.", "Without spin–orbit coupling, a narrow gap in r²SCAN+rVV10 of a compound of Sb, Te, Hg or Tl can be too wide as well as too narrow.", "With spin–orbit coupling a gap in r²SCAN+rVV10 is usually too narrow, so it needn't be nearer the real one than the gap without."], "caution": "Some of these results are doubtful; see the notes after them.", "structure": {"cell": {"a": 6.185, "c": 12.311}, "sites": [["Cd", "8d", 0.2867, 0.25, 0.125], ["Te", "4a", 0, 0, 0], ["S", "4b", 0, 0, 0.5]], "relaxed_in": "r²SCAN+rVV10", "starting_structure": "a calculated one from the Alexandria database"}, "values": {"net_doping_per_cm3": [1e+18, 1e+19, 1e+20, 1e+21], "seebeck_coefficient_microvolt_per_K": {"300 K": [445, 261, 131, 47], "600 K": [596, 401, 224, 91], "900 K": [667, 477, 287, 127]}, "seebeck_coefficient_with_scattering_by_density_of_states_microvolt_per_K": {"300 K": [329, 148, 47, 13], "600 K": [470, 277, 117, 31], "900 K": [412, 358, 178, 52]}, "seebeck_coefficient_by_axis_microvolt_per_K": {"a": {"300 K": [474, 289, 144, 45], "600 K": [612, 416, 232, 86], "900 K": [670, 480, 288, 119]}, "c": {"300 K": [418, 234, 111, 52], "600 K": [575, 380, 212, 100], "900 K": [662, 471, 285, 139]}}, "conductivity_over_relaxation_time_1e18_per_ohm_m_s": {"300 K": [0.042, 0.39, 3.0, 23], "600 K": [0.03, 0.3, 2.8, 22], "900 K": [0.026, 0.25, 2.4, 20]}, "conductivity_over_relaxation_time_by_axis_1e18_per_ohm_m_s": {"a": {"300 K": [0.03, 0.29, 2.7, 22], "600 K": [0.026, 0.26, 2.5, 21], "900 K": [0.023, 0.23, 2.2, 18]}, "c": {"300 K": [0.067, 0.6, 3.8, 26], "600 K": [0.039, 0.38, 3.3, 25], "900 K": [0.031, 0.3, 2.9, 24]}}, "undoped_seebeck_coefficient_microvolt_per_K": {"600 K": -715, "900 K": -488}, "undoped_seebeck_coefficient_with_scattering_by_density_of_states_microvolt_per_K": {"600 K": -932, "900 K": -618}, "undoped_seebeck_coefficient_by_axis_microvolt_per_K": {"a": {"600 K": -748, "900 K": -504}, "c": {"600 K": -655, "900 K": -457}}, "undoped_conductivity_over_relaxation_time_1e18_per_ohm_m_s": {"600 K": 7.1e-05, "900 K": 0.0052}, "undoped_conductivity_over_relaxation_time_by_axis_1e18_per_ohm_m_s": {"a": {"600 K": 6.9e-05, "900 K": 0.005}, "c": {"600 K": 7.5e-05, "900 K": 0.0054}}, "undoped_carriers_of_each_sign_per_cm3": {"600 K": 300000000000000.0, "900 K": 2.4e+16}, "fermi_level_below_the_valence_band_top_eV": {"300 K": [-0.06, 0.0, 0.09, 0.27], "600 K": [-0.21, -0.09, 0.05, 0.26], "900 K": [-0.39, -0.21, -0.02, 0.23]}, "conductivity_mass_in_electron_masses": {"300 K": [0.67, 0.72, 0.92, 1.2], "600 K": [0.93, 0.94, 1.0, 1.3], "900 K": [1.1, 1.1, 1.2, 1.4]}, "seebeck_mass_in_electron_masses": {"300 K": [0.68, 0.74, 1.1, 1.6], "600 K": [1.1, 1.1, 1.3, 1.6], "900 K": [1.4, 1.4, 1.4, 1.6]}, "highest_power_factor_over_relaxation_time_1e10_W_per_m_K2_s": {"300 K": 6.4, "600 K": 19, "900 K": 33}, "doping_at_that_power_factor_per_cm3": {"300 K": 3e+20, "600 K": 5e+20, "900 K": 8e+20}, "seebeck_coefficient_at_that_power_factor_microvolt_per_K": {"300 K": 84, "600 K": 122, "900 K": 143}, "with_a_coefficient_of_at_least_100_microvolt_per_K": {"highest_power_factor_over_relaxation_time_1e10_W_per_m_K2_s": {"300 K": 6.2}, "doping_at_that_power_factor_per_cm3": {"300 K": 2e+20}, "seebeck_coefficient_at_that_power_factor_microvolt_per_K": {"300 K": 101}}, "gap_of_these_bands_eV": 1.1}, "ground_state": {"method": "r²SCAN+rVV10", "program": "dft", "energy_above_hull_meV_per_atom": 19, "magnetic_order": "none"}, "notes_on_the_results": {"notes": ["The bands have a gap of 1.10 eV, against a gap of 1.23 eV without spin–orbit coupling.", "Within 0.3 eV of their top, the valence bands have maxima at Γ (one valley) and at Γ (one valley, 0.12 eV lower).", "The undoped values hang on the gap, and the coefficient above all on the assumption that electrons and holes have the same relaxation time. At 600 and 900 K they hold only for a perfect crystal, since a real one's defects can outnumber so few carriers. At 600 K the coefficient can be tens of μV/K off, since the sums count no state over 18 kT from the Fermi level. At 300 K the gap is too wide for the sums to give them.", "The highest power factor is sought among the dopings of 10¹⁷ to 10²¹ per cm³ that give the coefficient the carriers' own sign, and leave the Fermi level within 0.5 eV of the gap. At 300 K its coefficient is under 100 μV/K in size, so the carriers' own conduction of heat would leave a poor thermoelectric.", "The remaining notes are on the crystal's structure and ground state.", "Learned potentials relaxed some other structures of this formula and put them higher, and DFT didn't calculate them, so one may still be lower."], "on_the_method": {"known_error": "In our only tests with gaps over 1 eV in r²SCAN, on three oxides and TiCoSb, whose gaps reach 2.2 eV, it fell short of all 14 measured coefficients, typically by a third."}}, "run_times": {"this_property": ["r²SCAN single point, 2 runs (8 atoms): 9 s (36 k-points) and 17 s (200 k-points) on 4 vCPUs (AMD EPYC).", "r²SCAN single point with band energies, 2 runs (8 atoms, 36 k-points): 8 s (bands at 3 k-points) and 19 s (bands at 49 k-points) on 4 vCPUs (AMD EPYC).", "r²SCAN+SOC single point with band energies, 4 runs (8 atoms, 36 k-points): from 12 s (bands at 16 k-points) to 28 s (bands at 56 k-points) on 16 vCPUs (AMD EPYC), summing to 72 s.", "BoltzTraP2, band interpolation and Boltzmann transport (8 atoms, 10 bands, 91 irreducible k-points): 10 s on 4 vCPUs (AMD EPYC).", "BoltzTraP2, band interpolation and search for valleys (8 atoms, 10 bands, 91 irreducible k-points): 10 s on 4 vCPUs (AMD EPYC).", "Together these used 24 vCPU-minutes."]}}